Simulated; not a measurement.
{"formula": "Y7Mg2Co2", "space_group": "Imm2", "property": "relaxed structure and formation energy", "method": {"name": "r²SCAN", "program": "dft", "known_error": "On magnetic metals in our tests, it missed measured formation enthalpies by 0.08 eV per atom and volumes by 2% on average. Its competing phases and elements may have used any of our builds. Put on one zero, their energies agreed within 0.13 meV per atom in nine of ten, but about one magnetic run in fifty ended in another state."}, "notes": ["A learned potential took the relaxation's first steps, and DFT finished it. No distortion of lower symmetry was looked for, except any that an order of spins or orbitals brings, so the crystal may be unstable against one.", "The hull is built from a list of measured and predicted phases of these elements, in the same method. Most of those were relaxed by a learned potential and then loosely by DFT, which in a few left the potential's cell as it was.", "In our tests the cohesive energies of 22 transition metals missed by 0.4 eV per atom on average, and a compound carries its elements' errors in proportion.", "The states at the Fermi level are averaged over about 0.1 eV.", "A label such as Y1 counts that element's sites, in the structure's order.", "The formation energy is relative to hcp Y (ferromagnetic in r²SCAN, unlike the real metal; the moments lower that metal by about 40 meV per Y atom), hcp Mg and ferromagnetic fcc Co (lower in r²SCAN than its usual form).", "Our list of phases has no other structure of this formula, so none was compared.", "r²SCAN puts the magnetic metals Cr, Fe and Co too low in energy beside many of their compounds, so one that has been made can seem unstable, most of all where that element is among its competing phases. In our tests, the formation energies of CoSb, Co₂P, Zr₂Co, HfCo₂, FeGe, FeSi and Cr₃Si lay about 0.1 to 0.2 eV per atom above measured ones, but those of Pt's alloys with Cr or Fe (CrPt₃, FePt, FePt₃ and Fe₃Pt) lay about as far below.", "r²SCAN can give a metal moments that are too large, or that the real one lacks, and can choose the wrong order."], "values": {"formation_energy_eV_per_atom": -0.01, "energy_above_hull_meV_per_atom": 81, "cohesive_energy_eV_per_atom": 3.8, "band_gap_eV": 0.0, "states_at_fermi_level_per_eV_per_atom": 0.74, "unenhanced_sommerfeld_coefficient_mJ_per_K2_per_mol_of_atoms": 1.74, "density_g_per_cm3": 4.34, "volume_Å3_per_atom": 27.45, "magnetic_order": "antiferromagnetic", "kind_of_order_is_decided_in_this_method": true, "net_moment_μB_per_formula_unit": 0.0, "dimensions_of_bonding": 3, "is_polar": true, "nearest_neighbours_Å": {"Y–Co": 2.7, "Y–Mg": 3.23}, "neighbours": {"Y1": "3 Mg (2 at 3.32 and 1 at 3.43 Å) and 10 Y (2 at 3.58 and 8 at 3.84 Å)", "Y2": "2 Co at 2.70 Å (83° apart), 3 Mg (1 at 3.23 and 2 at 3.42 Å) and 7 Y at 3.47 to 3.72 Å", "Y3": "3 Co (2 at 2.89 and 1 at 3.13 Å), 10 Y at 3.47 to 3.84 Å and 1 Mg at 3.54 Å", "Y4": "2 Co at 2.74 Å (81° apart), 2 Mg at 3.36 Å and 10 Y at 3.49 to 3.92 Å", "Mg1": "7 Y (2 at 3.23, 4 at 3.36 and 1 at 3.43 Å) and 2 Mg at 3.58 Å", "Mg2": "8 Y (2 at 3.32, 4 at 3.42 and 2 at 3.54 Å) and 2 Mg at 3.58 Å", "Co": "7 Y at 2.70 to 3.13 Å"}, "shortest_distances_of_other_pairs_Å": {"Co–Co": 3.58}, "lowest_mixture_of_other_formulas": [{"formula": "Y9Mg4Co", "space_group": "P6_3/mmc", "share_of_atoms": 0.636, "formation_energy_eV_per_atom": -0.093, "structure_is_from": "OQMD"}, {"formula": "YCo", "space_group": "R-3m", "share_of_atoms": 0.273, "formation_energy_eV_per_atom": -0.116, "structure_is_from": "the Materials Project"}, {"formula": "Y", "share_of_atoms": 0.091}], "energy_above_that_mixture_meV_per_atom": 81}, "structure": {"cell": {"a": 3.578, "b": 17.261, "c": 9.778}, "sites": [["Y", "2a", 0, 0, 0], ["Y", "4d", 0, 0.1446, 0.4398], ["Y", "4d", 0, 0.3162, 0.6245], ["Y", "4d", 0, 0.3511, 0.2732], ["Mg", "2a", 0, 0, 0.6495], ["Mg", "2b", 0, 0.5, 0.786], ["Co", "4d", 0, 0.239, 0.9143]], "relaxed_in": "r²SCAN", "before_relaxation": {"source": "a calculated one from the Alexandria database", "space_group": "Imm2", "cell": {"a": 3.577, "b": 17.101, "c": 9.725}, "sites": [["Y", "2a", 0, 0, 0], ["Y", "4d", 0, 0.1483, 0.437], ["Y", "4d", 0, 0.3187, 0.625], ["Y", "4d", 0, 0.3494, 0.2739], ["Mg", "2a", 0, 0, 0.646], ["Mg", "2b", 0, 0.5, 0.7911], ["Co", "4d", 0, 0.236, 0.9205]]}}, "run_times": {"relaxation_and_ground_state": ["The learned potential PET-OMat, first guess at the structure, which DFT may not use (11 atoms): 12 s on 4 vCPUs (AMD EPYC).", "r²SCAN single point, 5 runs (11 atoms): from 15 s (120 k-points, light settings) to 64 s (144 k-points, spin-polarised, light settings) on 4 vCPUs (AMD EPYC), summing to 4.2 min.", "r²SCAN single point, 12 runs (spin-polarised): from 23 s (11 atoms, 192 k-points, light settings) to 3.5 min (44 atoms, 48 k-points, light settings) on 16 vCPUs (AMD EPYC), summing to 16 min.", "r²SCAN relaxation (11 atoms, 192 k-points, spin-polarised, 6 steps): 2.2 min on 16 vCPUs (AMD EPYC).", "r²SCAN single point with band energies (22 atoms, 192 k-points, bands at 147 k-points, spin-polarised): 3.9 min on 16 vCPUs (AMD EPYC).", "Together these used 6.2 vCPU-hours."]}}